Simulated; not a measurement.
{"formula": "WO2Cl2", "space_group": "Pmc2_1", "property": "point defect", "of": {"defect": "N on O's site", "site": ["O", "2a", 0, 0.4925, 0.483]}, "method": {"name": "HSE06 supercell at one k-point, with the atoms held where r²SCAN+rVV10 left them after a search in PBEsol, and corrected for its size", "program": "VASP 6.6.1, with our DFT code for the band gap and the permittivities, and pydefect 0.10.1 for the correction", "known_error": "Only two deep acceptors' levels were checked, which were 0.06 and 0.13 eV deeper than measured; it binds localised holes less deeply than our study in r²SCAN, by up to 2 eV in the widest gaps."}, "notes": ["Charges from +3 to −1 were calculated, in a supercell of 50 atoms whose images lie 10.9 Å apart. There, at one mean-value k-point, away from Γ, VASP relaxed 17 defect structures with PBEsol, and then, with r²SCAN+rVV10, the best at each charge that the defect held. A relaxation stops, often at its first step in the second functional, once it is predicted to gain under 4 meV more in the first or 8 meV in the second, and that gain is counted. One that runs out of steps may have up to 50 meV left. The size correction (after Kumagai and Oba) uses a static permittivity of 3.9 to 8.9 by axis. Of two sites it is on the one that is lowest at a charge of −1, by 0.02 eV in PBEsol. Its other charges were started only there, and on another site its levels may differ.", "Only the nearest neighbours are listed, so longer bonds may be left out.", "The remaining notes are on the crystal's structure and ground state.", "The gap in r²SCAN+rVV10 is typically 20 to 30% too narrow, by our tests."], "caution": "Some of these results are doubtful; see the notes after them.", "structure": {"cell": {"a": 7.978, "b": 3.865, "c": 7.623}, "sites": [["W", "2a", 0, 0.0554, 0], ["O", "2a", 0, 0.0071, 0.2308], ["O", "2a", 0, 0.4925, 0.483], ["Cl", "4c", 0.2838, 0.0165, 0.4664]], "relaxed_in": "r²SCAN+rVV10", "starting_structure": "a calculated one from the Materials Project"}, "values": {"host_band_gap_eV": 3.2, "stable_charges": [3, 2, 1, -1], "transition_levels": [{"charges": "+3/+2", "above_valence_band_eV": 0.76, "below_conduction_band_eV": 2.43}, {"charges": "+2/+1", "above_valence_band_eV": 1.46, "below_conduction_band_eV": 1.74}, {"charges": "+1/-1", "above_valence_band_eV": 1.54, "below_conduction_band_eV": 1.66}]}, "ground_state": {"method": "r²SCAN+rVV10", "program": "our DFT code", "energy_above_hull_meV_per_atom": 17, "magnetic_order": "none"}, "notes_on_the_results": {"notes": ["VASP then ran HSE06 on six of the defect's structures and on the perfect cell, with the atoms held. Those are the states that were stable in r²SCAN or might become so, and the hybrid hasn't tested any other charge. The valence-band top is the perfect cell's highest level, moved by r²SCAN's step from its k-point to the true top, and the gap of 3.2 eV is HSE06's by our DFT code. These values leave out spin–orbit coupling, which narrows the ground state's gap by 0.07 eV.", "As the Fermi level rises through the gap, the defect's charge goes from +3 to +2, then +1, then −1. (+3/+2) lies 0.76 eV above the valence-band top and 2.43 eV below the conduction-band bottom. (+2/+1) lies 1.46 eV above the valence-band top and 1.74 eV below the conduction-band bottom. (+1/−1) lies 1.54 eV above the valence-band top and 1.66 eV below the conduction-band bottom. It takes more than one electron at once (negative U), and there the charge 0 lies 0.25 eV higher.", "Counting from the valence-band top, the study from r²SCAN+rVV10's energies, in the same gap, has (+3/+2) at 0.70 eV; (+2/0) at 1.48 eV; (0/−1) at 1.54 eV. That study's energy at a charge of 0 isn't plain r²SCAN's, whose self-interaction tends to spread a carrier. The trapped hole's energy is taken from its orbital, as calculated in the same structure without that carrier.", "At a charge of −1, it has 2 W at 1.73 to 2.03 Å, where O had 2 W at 1.75 to 2.12 Å. At a charge of +1, it has 1 Cl at 1.69 Å and 2 W at 1.92 to 2.17 Å, where O had 2 W at 1.75 to 2.12 Å, and lies 0.6 Å off the site, and one Cl atom has moved 0.9 Å towards the defect's site. At a charge of +2, with one unpaired electron and 62% of the atoms' spin on one N, it has 1 Cl at 1.64 Å and 1 W at 2.17 Å, where O had 2 W at 1.75 to 2.12 Å (of which 1 W is now 2.30 Å away), and lies 0.7 Å off the site, and 2 Cl atoms have moved 1.0 Å off their sites. At a charge of +3, it has 1 O at 1.24 Å and 1 W at 2.16 Å, where O had 2 W at 1.75 to 2.12 Å (of which 1 W is now 2.28 Å away), and lies 0.4 Å off the site, and one O atom has moved 1.3 Å towards the defect's site.", "At a charge of +3, HSE06 leaves a force of 1.6 eV/Å, net of any in the perfect cell, on an atom, so that state might gain up to some tenths of an eV by relaxing. With self-interaction taken out, the study in r²SCAN traps a hole 1.54 eV from the valence-band top, at a charge of 0. Methods can differ by half an eV or more on such a carrier, even on one structure.", "In the study in r²SCAN, the last hole at a charge of +3 is bound hardly more deeply, if at all, than one that traps itself in the perfect crystal, which gains 0.69 eV with its self-interaction avoided. So it may belong or pass to the host, and that charge may not be stable. In such a compound of W, HSE06's gap may be too wide as well as too narrow, and the levels' depths err with it.", "The remaining notes are on the crystal's structure and ground state.", "The crystal lies 17 meV per atom above another structure of this formula, one from our own calculations in space group Cc."]}, "run_times": {"this_property": ["Our DFT code, r²SCAN single point, 2 runs (10 atoms): 11 s (40 k-points) and 18 s (160 k-points) on 4 vCPUs (AMD EPYC).", "Our DFT code, r²SCAN single point with band energies, 2 runs (10 atoms, 40 k-points): 12 s (bands at 20 k-points) and 24 s (bands at 69 k-points) on 4 vCPUs (AMD EPYC).", "Our DFT code, HSE06 single point with band energies (10 atoms, 54 k-points, bands at 4 k-points): 63 s on 16 vCPUs (AMD EPYC).", "Our DFT code, r²SCAN single point with band energies (10 atoms, 108 k-points, bands at 4 k-points): 10 s on 4 vCPUs (AMD EPYC).", "Our DFT code, r²SCAN DFPT Γ-point phonons, permittivity and Born charges with their ground state (10 atoms, 72 k-points, further k-points of its own for the field's response): 33 s on 16 vCPUs (AMD EPYC).", "pydefect, finite-size charge corrections, 31 runs: 2 to 3 s each on 4 vCPUs, summing to 69 s.", "Its runs, timed or not, include those on the perfect crystal, and the semilocal search for the defect's structures."]}}